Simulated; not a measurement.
{"formula": "Ba2ZnWO6", "space_group": "Fm-3m", "property": "surface energy and band edges", "of": {"face": "(1 0 0)", "termination": "half a plane of Ba, with O at 0.10 Å beneath it as cut"}, "method": {"name": "r²SCAN on a slab, with HSE06 for the band edges that are marked so", "program": "dft", "known_error": "In our tests on ten faces, ionisation energies were on average 0.4 eV off in HSE06 and 0.8 in r²SCAN, and up to 1.1 and 1.7 too low (MgO), and seven faces' affinities 0.3 and 0.4 eV off on average, and up to 0.9 and 1.2; the surface energy is untested."}, "notes": ["The cut leaves half of one plane on each side, and a face that ends in a whole plane can have very different values.", "The cut breaks 36.3 Ba–O (2.87 Å) and 6.1 Zn–O (2.14 Å) bonds per nm², for the two new faces together.", "The slab is bare and stoichiometric. A learned potential (PET-OMat) chose its cut and starting positions, from which r²SCAN relaxed it, with its middle held. A reconstruction may have been missed.", "The values leave out spin–orbit coupling.", "The remaining notes are on the crystal's structure and ground state.", "In a wide-gap oxide of Ti, V, Nb, Ta, Mo or W, the gap in r²SCAN is typically 0 to 15% below the measured edge of absorption, by our tests."], "structure": {"cell": {"a": 8.126}, "sites": [["Ba", "8c", 0.25, 0.25, 0.25], ["Zn", "4a", 0, 0, 0], ["W", "4b", 0.5, 0.5, 0.5], ["O", "24e", 0.2627, 0, 0]], "relaxed_in": "r²SCAN", "starting_structure": "a calculated one from the Materials Project", "slab": {"atoms": 50, "thickness_A": 20.3, "surface_cell": {"a": 5.75, "b": 5.75, "gamma": 90.0}}}, "values": {"surface_energy_J_per_m2": 1.15, "ionisation_energy_eV": 3.93, "electron_affinity_eV": 0.51, "ionisation_energy_hse06_eV": 4.67, "electron_affinity_hse06_eV": 0.16, "tensile_surface_stress_averaged_over_directions_N_per_m": 2.6, "outer_atoms_move_out_from_slab_middle_A": {"Ba": -0.24}}, "ground_state": {"method": "r²SCAN", "program": "dft", "energy_above_hull_meV_per_atom": 0, "magnetic_order": "none"}, "notes_on_the_results": {"notes": ["Another cut of this face gives 1.19 J/m², as the mean of its two sides."]}, "run_times": {"this_property": ["The learned potential PET-OMat, first guess at the structure, which DFT may not use (10 atoms): 10 s on 4 vCPUs (AMD EPYC).", "The learned potential PET-OMat, screening and relaxations of candidate slabs, 3 runs (at most 128 atoms): from 56 s (1 face) to 8.3 min (7 faces) on 16 vCPUs (AMD EPYC), summing to 11 min.", "r²SCAN relaxation in a fixed cell, 8 runs (cell with vacuum): from 11 s (30 atoms, 9 k-points, 5 steps) to 69 s (100 atoms, 6 k-points, 6 steps) on 16 vCPUs, summing to 4.0 min.", "r²SCAN single point, 11 runs: from 8 s (10 atoms, 96 k-points) to 48 s (50 atoms, 16 k-points, cell with vacuum) on 4 vCPUs (AMD EPYC), summing to 5.0 min.", "r²SCAN single point, 5 runs (cell with vacuum): from 16 s (60 atoms, 6 k-points) to 59 s (100 atoms, 12 k-points) on 16 vCPUs (AMD EPYC), summing to 2.3 min.", "r²SCAN single point with band energies, 4 runs (cell with vacuum): from 35 s (50 atoms, 16 k-points, bands at 17 k-points) to 2.0 min (100 atoms, 12 k-points, bands at 18 k-points) on 16 vCPUs (AMD EPYC), summing to 4.1 min.", "r²SCAN single point with band energies (10 atoms, 4×4×4 k-mesh, bands at 1 k-point): 5 s on 4 vCPUs (AMD EPYC).", "HSE06 single point with band energies (10 atoms, 4×4×4 k-mesh, bands at 1 k-point): 14 s on 16 vCPUs (AMD EPYC).", "HSE06 single point, 4 runs (cell with vacuum): from 1.9 min (30 atoms, 9 k-points) to 23 min (60 atoms, 6 k-points) on 16 vCPUs (AMD EPYC), summing to 35 min.", "Together these used 15 vCPU-hours.", "These runs were for 4 cuts of its faces together."]}}